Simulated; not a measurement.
{"formula": "AgPtPuO6", "space_group": "P-31c", "property": "refractive index and optical absorption", "method": {"name": "r²SCAN by independent particles, moved to HSE06's gap, without excitons, local fields, phonons or spin–orbit coupling", "program": "dft", "known_error": "In our test on PbTe, whose gap spin–orbit coupling nearly closes, this method falsely made it a solar cell of 28% efficiency."}, "notes": ["Spin–orbit coupling, which is left out, splits a partly filled f shell, and may change the gap and this spectrum markedly.", "The onsets share the error of HSE06's gap. We have no test on such magnets, and in our tests on four magnetic dioxides of actinides HSE06 missed the measured gap by 0.3 eV on average.", "The remaining notes are on the crystal's structure and ground state.", "A partly filled 5f shell has several states in r²SCAN, and a calculation can end in one that is up to 0.1 eV per atom above the lowest, with another gap and another ranking of the magnetic orders.", "r²SCAN puts the filled 5f levels of plutonium too high and the empty ones too low, so the real gap may be much wider than r²SCAN's, as it was by 1.5 to 2 eV in our tests of three dioxides.", "The ground state's band edges weren't searched for again with spin–orbit coupling, so its gap with that may be too wide. The ground state's two gaps alone don't show whether spin–orbit coupling has inverted the bands.", "r²SCAN can choose the wrong magnetic order, or give one to a crystal that really has none."], "caution": "Some of these results are doubtful; see the notes after them.", "values": {"refractive_index_at_long_wavelengths": 3.28, "electronic_permittivity": 10.8, "refractive_index_at_589_nm": 2.75, "refractive_index_at_589_nm_by_polarisation": {"across c": 2.78, "along c": 2.68}, "birefringence_at_long_wavelengths": 0.4, "birefringence_at_589_nm": 0.232, "abbe_number": null, "onset_of_direct_absorption_at_1_per_μm_eV": 1.04, "onset_above_band_gap_eV": 0.06, "onset_of_direct_absorption_at_10_per_μm_eV": 1.24, "direct_absorption_at_589_nm_per_μm": 18, "efficiency_of_an_ideal_solar_cell_0.5_μm_thick_by_direct_absorption_percent": 29.6}, "structure": {"cell": {"a": 5.261, "c": 10.129}, "sites": [["Ag", "2b", 0, 0, 0], ["Pt", "2c", "1/3", "2/3", 0.25], ["Pu", "2d", "2/3", "1/3", 0.25], ["O", "12i", 0.0036, 0.3554, 0.1415]], "relaxed_in": "r²SCAN", "starting_structure": "a calculated one from the Alexandria database"}, "ground_state": {"method": "r²SCAN", "program": "dft", "energy_above_hull_meV_per_atom": 120, "magnetic_order": "antiferromagnetic"}, "notes_on_the_results": {"notes": ["Spin–orbit coupling takes much of r²SCAN's gap, so this spectrum, which lacks it, may be far from the real one.", "Every transition is moved up by 0.80 eV, which makes the least direct gap 0.99 eV, as in HSE06. That is also its band gap, to within 0.02 eV.", "The transition across r²SCAN's least direct gap is forbidden or nearly so: its Kane energy 2|p|²/m is under 0.01 eV. The first transition at that point whose mean Kane energy is 1 eV or more lies 2.27 eV higher.", "The polarisations' onsets lie close together: their spread, from where one reaches 1 per μm to where all do, is 0.03 eV.", "Up to 8 eV, the mean ε₂, smoothed by 0.1 eV, has 5 peaks, of which the lowest in energy and the most prominent are 9.3 at 1.5 eV, 8.5 at 2.9 eV, 8.0 at 3.6 eV and 5.7 at 6.5 eV.", "Light of 589 nm lies above the direct gap, so the index there is the real part of a complex one, which we haven't tested and which can change fast with the wavelength. The mean index rises by 0.2740 from 656 to 486 nm, for an Abbe number of 6.4, which doesn't count, since the crystal absorbs at or near those wavelengths.", "Sunlight (AM1.5G) offers 49.3 mA/cm² above the band gap of 0.98 eV, of which a film 500 nm thick on a mirror, with no reflection at its front, absorbs 46.5. With only the radiative loss of a perfect absorber with that gap, a film's efficiency would be 29.6%. That is as uncertain as the absorption near the edge.", "The shift exceeds the gap that it corrects, so the strength of the absorption near the edge is uncertain. Where that absorption is strong, the index is uncertain too, even at long wavelengths. In a magnet one shift for all transitions is crude, and those within an ion's own shell, which colour many such crystals, are missing. With Pu, spin–orbit coupling could lower the edge by anything from almost nothing to about 1.2 eV, and no value from this spectrum is corrected for that. If p, d or f levels of Pt and Pu form a band edge, spin–orbit coupling mixes them, which can brighten a weak or forbidden transition, though not one that parity forbids. r²SCAN misplaces the f levels of Pu, so the transitions from or to them are unreliable.", "The order of its spins splits polarisations that the given structure makes alike, so the spread of the onsets is unsure, and the birefringence may owe something to that order.", "The remaining notes are on the crystal's structure and ground state.", "The ground state's moments on plutonium are the spins alone, without the orbital moments that spin–orbit coupling brings. The real moments on plutonium, and their order, may be quite different, or they may vanish."]}, "run_times": {"this_property": ["HSE06 single point with band energies, 3 runs (36 atoms, 16 k-points, spin-polarised): from 11 min to 38 min (both of those: bands at 4 k-points) on 32 vCPUs (Intel Xeon), summing to 59 min.", "PBEsol+U single point, 6 runs (36 atoms, 6 k-points, spin-polarised): 48 to 89 s each on 4 vCPUs (Intel Xeon), summing to 6.8 min.", "PBEsol+U search for the lowest filling of the orbitals (36 atoms, 6 k-points, spin-polarised, light settings): 8.7 min on 16 vCPUs (Intel Xeon).", "HSE06 single point with band energies, with its SCF unconverged (36 atoms, 16 k-points, bands at 4 k-points, spin-polarised): 4.0 min on 32 vCPUs (Intel Xeon).", "r²SCAN single point with independent-particle optics, 2 runs (36 atoms, 96 k-points, spin-polarised): 1.9 min (1 k-point for the optics, 110 empty bands) and 1.8 h (173 empty bands, k·p interpolation between the k-points) on 16 vCPUs (Intel Xeon).", "Together these used 66 vCPU-hours."]}}